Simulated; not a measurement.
{"formula": "C10H10N4O2", "space_group": "P-1", "property": "Bader charges", "method": {"name": "r²SCAN+rVV10, with Bader's analysis of the density", "program": "our DFT code", "known_error": "In our tests on over 100 crystals, our DFT code's and VASP's mean charges of an element differed by 0.01 e in the median, and by about 0.3 e at most, in perchlorates, where our DFT code's match a calculation with all the electrons."}, "notes": ["Sites are numbered by element in the order of the structure's list, and are given only where an element's atoms differ by 0.05 e or more.", "A Bader charge is not an oxidation state: in a salt it's usually smaller, and in an alloy it also counts how the atoms share the space.", "Our own script averages the atoms' charges, and gives any maximum of the density on a bond between two like atoms of a non-metal or metalloid to those atoms.", "The remaining notes are on the crystal's structure and ground state.", "In a crystal of molecules, the gap in r²SCAN+rVV10 was typically 35 to 45% narrower than by G₀W₀ in our tests."], "structure": {"cell": {"a": 6.979, "b": 8.459, "c": 8.747, "alpha": 96.4, "beta": 108.3, "gamma": 99.73}, "sites": [["C", "2i", 0.0101, 0.185, 0.2991], ["C", "2i", 0.1142, 0.7799, 0.8526], ["C", "2i", 0.2282, 0.9175, 0.9815], ["C", "2i", 0.3392, 0.1664, 0.1059], ["C", "2i", 0.3808, 0.3357, 0.1519], ["C", "2i", 0.3838, 0.6958, 0.5869], ["C", "2i", 0.4228, 0.7692, 0.1963], ["C", "2i", 0.4231, 0.8639, 0.6303], ["C", "2i", 0.4358, 0.0693, 0.2145], ["C", "2i", 0.48, 0.5978, 0.6931], ["H", "2i", 0.0344, 0.4109, 0.7522], ["H", "2i", 0.0573, 0.1952, 0.6297], ["H", "2i", 0.0866, 0.1629, 0.8086], ["H", "2i", 0.2743, 0.6372, 0.4681], ["H", "2i", 0.2891, 0.687, 0.2035], ["H", "2i", 0.3056, 0.4106, 0.069], ["H", "2i", 0.3452, 0.9371, 0.5469], ["H", "2i", 0.4415, 0.4673, 0.651], ["H", "2i", 0.4902, 0.7054, 0.1181], ["H", "2i", 0.4633, 0.1889, 0.6817], ["O", "2i", 0.0077, 0.5236, 0.7345], ["O", "2i", 0.0232, 0.2284, 0.7263], ["N", "2i", 0.109, 0.1621, 0.4245], ["N", "2i", 0.1259, 0.6305, 0.8694], ["N", "2i", 0.2112, 0.0684, 0.9618], ["N", "2i", 0.3621, 0.9108, 0.1317]], "relaxed_in": "r²SCAN+rVV10", "starting_structure": "a measured one from the Crystallography Open Database"}, "values": {"mean_charges_e": {"C": 0.39, "H": 0.24, "O": -1.0, "N": -1.09}, "charges_of_unlike_sites_e": {"C1": 1.0, "C2": 0.77, "C3": 1.1, "C4": 0.44, "C5": -0.03, "C6": -0.02, "C7": 0.33, "C8": -0.01, "C9": 0.38, "C10": -0.02, "H1": 0.66, "H2": 0.62, "H3": 0.64, "H4": 0.08, "H5": 0.08, "H6": 0.07, "H7": 0.09, "H8": 0.05, "H9": 0.07, "H10": 0.07, "O1": -0.75, "O2": -1.26, "N1": -1.28, "N2": -0.49, "N3": -1.28, "N4": -1.31}, "mean_basin_volumes_Å3": {"C": 9.2, "H": 4.9, "O": 17.7, "N": 15.3}}, "ground_state": {"method": "r²SCAN+rVV10", "program": "our DFT code", "energy_above_hull_meV_per_atom": 278, "magnetic_order": "none"}, "notes_on_the_results": {"notes": ["The remaining notes are on the crystal's structure and ground state.", "Its volume ends 6% smaller than in the measured structure from which it began. The calculation leaves out thermal and zero-point expansion."]}, "run_times": {"this_property": ["Our DFT code, r²SCAN+rVV10 single point with Bader charges (52 atoms, 96 k-points): 24 s on 16 vCPUs (AMD EPYC)."]}}